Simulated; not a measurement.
{"formula": "In2GeS", "space_group": "I-42d", "property": "Seebeck coefficient against doping and temperature", "of": {"carriers": "holes"}, "method": {"name": "Boltzmann equation at a constant relaxation time, on r²SCAN's bands with spin–orbit coupling and without rVV10", "program": "The DFT code and BoltzTraP2 26.3.1", "known_error": "In our tests on 18 doped crystals with gaps under 1 eV in r²SCAN, it missed 76 measured coefficients by 24 μV/K in the median, and nine in ten by under 100."}, "notes": ["BoltzTraP2 interpolated the bands from 206 k-points that symmetry leaves distinct, and misses further points near the edges by about 3 meV.", "The undoped values hang on the gap, and the coefficient above all on the assumption that electrons and holes have the same relaxation time. At 300 K they hold only for a perfect crystal, since a real one's defects can outnumber so few carriers.", "Each mass is that of one parabolic band with as many holes and the same conductivity or Seebeck coefficient. Those are of the holes alone, and count the undoped crystal's own among them.", "The values without an axis are for grains of all orientations side by side.", "While one sign of carrier conducts, the coefficient depends on how the relaxation time changes with energy, and not on its length. The second set of values has scattering in proportion to the density of states, which in doped crystals missed measurements by more, nearly always falling short, and sometimes had the wrong sign.", "Doping only moves the Fermi level in the static crystal's bands, which is crude at 10²¹ per cm³. Phonon drag and polarons are left out, and whether the crystal can be so doped or so heated isn't calculated."], "caution": "Some of these results are doubtful; see the notes after them.", "values": {"net_doping_per_cm3": [1e+18, 1e+19, 1e+20, 1e+21], "seebeck_coefficient_microvolt_per_K": {"300 K": [625, 429, 248, 100], "600 K": [-13, 511, 344, 161], "900 K": [-142, 110, 376, 195]}, "seebeck_coefficient_with_scattering_by_density_of_states_microvolt_per_K": {"300 K": [451, 311, 142, 59], "600 K": [-305, -421, 148, 112], "900 K": [-136, -217, -308, 106]}, "seebeck_coefficient_by_axis_microvolt_per_K": {"a": {"300 K": [622, 426, 245, 98], "600 K": [-16, 508, 340, 159], "900 K": [-145, 104, 373, 194]}, "c": {"300 K": [631, 435, 254, 105], "600 K": [-8, 518, 350, 166], "900 K": [-137, 122, 380, 198]}}, "conductivity_over_relaxation_time_1e18_per_ohm_m_s": {"300 K": [0.028, 0.28, 2.7, 24], "600 K": [0.082, 0.25, 2.4, 22], "900 K": [0.78, 0.49, 2.1, 20]}, "conductivity_over_relaxation_time_by_axis_1e18_per_ohm_m_s": {"a": {"300 K": [0.028, 0.28, 2.7, 23], "600 K": [0.078, 0.24, 2.3, 21], "900 K": [0.76, 0.46, 2.0, 19]}, "c": {"300 K": [0.029, 0.29, 2.8, 26], "600 K": [0.088, 0.27, 2.6, 25], "900 K": [0.84, 0.53, 2.4, 22]}}, "undoped_seebeck_coefficient_microvolt_per_K": {"300 K": -530, "600 K": -232, "900 K": -152}, "undoped_seebeck_coefficient_with_scattering_by_density_of_states_microvolt_per_K": {"300 K": -550, "600 K": -217, "900 K": -124}, "undoped_seebeck_coefficient_by_axis_microvolt_per_K": {"a": {"300 K": -528, "600 K": -233, "900 K": -154}, "c": {"300 K": -533, "600 K": -230, "900 K": -148}}, "undoped_conductivity_over_relaxation_time_1e18_per_ohm_m_s": {"300 K": 0.0013, "600 K": 0.17, "900 K": 0.9}, "undoped_conductivity_over_relaxation_time_by_axis_1e18_per_ohm_m_s": {"a": {"300 K": 0.0013, "600 K": 0.16, "900 K": 0.87}, "c": {"300 K": 0.0014, "600 K": 0.18, "900 K": 0.96}}, "undoped_carriers_of_each_sign_per_cm3": {"300 K": 2200000000000000.0, "600 K": 3.5e+17, "900 K": 2.4e+18}, "fermi_level_below_the_valence_band_top_eV": {"300 K": [-0.11, -0.05, 0.01, 0.11], "600 K": [-0.29, -0.18, -0.06, 0.09], "900 K": [-0.42, -0.33, -0.15, 0.05]}, "conductivity_mass_in_electron_masses": {"300 K": [0.99, 1.0, 1.0, 1.2], "600 K": [1.2, 1.2, 1.2, 1.3], "900 K": [1.3, 1.3, 1.3, 1.4]}, "seebeck_mass_in_electron_masses": {"300 K": [2.8, 2.8, 3.1, 3.6], "600 K": [3.3, 3.3, 3.4, 3.4], "900 K": [3.2, 3.2, 3.2, 3.1]}, "highest_power_factor_over_relaxation_time_1e10_W_per_m_K2_s": {"300 K": 25, "600 K": 57, "900 K": 76}, "doping_at_that_power_factor_per_cm3": {"300 K": 6e+20, "600 K": 1e+21, "900 K": 1e+21}, "seebeck_coefficient_at_that_power_factor_microvolt_per_K": {"300 K": 132, "600 K": 161, "900 K": 195}, "gap_of_these_bands_eV": 0.39}, "structure": {"cell": {"a": 5.979, "c": 12.264}, "sites": [["In", "8d", 0.2425, 0.25, 0.125], ["Ge", "4a", 0, 0, 0], ["S", "4b", 0, 0, 0.5]], "relaxed_in": "r²SCAN+rVV10", "starting_structure": "a calculated one from the Alexandria database"}, "ground_state": {"method": "r²SCAN+rVV10", "program": "dft", "energy_above_hull_meV_per_atom": 33, "magnetic_order": "none"}, "notes_on_the_results": {"notes": ["The undoped crystal's own electrons and holes change the coefficient by 10 μV/K or more up to 10¹⁹ per cm³ at 600 K and up to 10²⁰ at 900 K, and the second set's often at heavier doping and lower temperature too. Those values, of which some even have their sign reversed, hang on the gap, and on giving electrons and holes the same relaxation time. r²SCAN usually makes a gap too narrow. HSE06 gives these bands a gap of 0.70 eV.", "The bands have a gap of 0.39 eV, against a gap of 0.41 eV without spin–orbit coupling.", "Within 0.3 eV of their top, the valence bands have maxima at Γ (one valley), at a point near k = (0.28, 0.28, 0) (4 valleys, 0.05 eV lower), at Γ (one valley, 0.06 eV lower), at Γ (one valley, 0.17 eV lower) and further off at other points. Here k is in the reciprocal axes of the conventional cell. Valleys with a barrier of under 15 meV between them count as one.", "The highest power factor is sought among the dopings of 10¹⁷ to 10²¹ per cm³ that give the coefficient the carriers' own sign, and leave the Fermi level within 0.5 eV of the gap. At 600 and 900 K it is still rising at one of those limits.", "The remaining notes are on the crystal's structure and ground state.", "In r²SCAN+rVV10, a gap as narrow as this crystal's is often half the real one, or less."]}, "run_times": {"this_property": ["r²SCAN single point, 2 runs (8 atoms): 6 s (75 k-points) and 6 s (200 k-points) on 4 vCPUs (Intel Xeon 6975P-C).", "r²SCAN single point with band energies, 2 runs (8 atoms, 147 k-points): 13 s (bands at 10 k-points) and 17 s (bands at 70 k-points) on 4 vCPUs (Intel Xeon).", "r²SCAN+SOC single point with band energies, 2 runs (8 atoms, 75 k-points): 23 s (bands at 16 k-points) and 55 s (bands at 27 k-points) on 4 vCPUs (Intel Xeon).", "r²SCAN+SOC single point with band energies, 2 runs (8 atoms, 75 k-points): 20 s (bands at 83 k-points) and 52 s (bands at 108 k-points) on 16 vCPUs (AMD EPYC).", "BoltzTraP2, band interpolation and Boltzmann transport (8 atoms, 10 bands, 206 irreducible k-points): 13 s on 4 vCPUs (AMD EPYC).", "BoltzTraP2, band interpolation and search for valleys (8 atoms, 10 bands, 206 irreducible k-points): 9 s on 4 vCPUs (AMD EPYC).", "Together these used 29 vCPU-minutes."]}}